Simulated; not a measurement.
{"formula": "Cu3(SeO3)2I2", "space_group": "C2/m", "property": "relaxed structure and formation energy", "method": {"name": "r²SCAN+U+rVV10 (U = 3 eV on Cu)", "program": "dft", "known_error": "On oxides, oxysalts and halides of mono- and divalent Cu in our tests, each left out of the fit of its elements' energies, it missed measured formation enthalpies by 0.02 eV per atom on average. Its competing phases and elements may have used any of our builds. Put on one zero, their energies agreed within 0.13 meV per atom in nine of ten, but about one magnetic run in fifty ended in another state."}, "notes": ["The values with spin–orbit coupling rest on a further run, with no atom moved and the spins started along c. All the others leave it out.", "The hull is built from a list of measured and predicted phases of these elements, in the same method. Most of those were relaxed by a learned potential and then loosely by DFT, which in a few left the potential's cell as it was.", "The energies of the metals with a U, and of O₂, F₂ and Cl₂, each have a shift that is fitted to measured formation enthalpies.", "A label such as Cu1 counts that element's sites, in the structure's order.", "Our list of phases has no other structure of this formula, so none was compared.", "Its gap is called direct or indirect in the zone of the magnetic cell, which is twice as large as the crystal's primitive cell and folds its bands.", "In our tests on ten oxides and oxychlorides of divalent Cu, the gap in r²SCAN with a U missed measured ones by 0.4 eV on average, and was from 1.0 too narrow to 0.4 too wide.", "With spin–orbit coupling a gap in r²SCAN+U+rVV10 is usually too narrow, so it needn't be nearer the real one than the gap without.", "r²SCAN+U+rVV10 can choose the wrong magnetic order, or give one to a crystal that really has none."], "caution": "Some of these results are doubtful; see the notes after them.", "structure": {"cell": {"a": 9.005, "b": 6.214, "c": 8.879, "beta": 103.9}, "sites": [["Cu", "2a", 0, 0, 0], ["Cu", "4i", 0.3942, 0, 0.1285], ["Se", "4i", 0.1845, 0, 0.7823], ["I", "4i", 0.2704, 0, 0.3604], ["O", "4i", 0.3648, 0, 0.8893], ["O", "8j", 0.0988, 0.1911, 0.8817]], "relaxed_in": "r²SCAN+U+rVV10 (U = 3 eV on Cu)", "before_relaxation": {"source": "a calculated one, made by putting other elements into a structure from the Materials Project or the Crystallography Open Database and relaxing it with the learned potential PET-OMat", "space_group": "C2/m", "cell": {"a": 9.494, "b": 6.263, "c": 9.821, "beta": 100.22}, "sites": [["Cu", "2a", 0, 0, 0], ["Cu", "4i", 0.3819, 0, 0.1133], ["Se", "4i", 0.1945, 0, 0.8039], ["I", "4i", 0.2822, 0, 0.337], ["O", "4i", 0.3609, 0, 0.9015], ["O", "8j", 0.0991, 0.1908, 0.8905]]}}, "values": {"formation_energy_eV_per_atom": -0.695, "energy_above_hull_meV_per_atom": 38, "band_gap_eV": 0.92, "gap_is_direct": false, "least_direct_gap_eV": 1.05, "density_g_per_cm3": 4.81, "volume_Å3_per_atom": 18.55, "magnetic_order": "antiferromagnetic", "kind_of_order_is_decided_in_this_method": true, "net_moment_μB_per_formula_unit": 0.0, "formation_energy_with_spin_orbit_eV_per_atom": -0.691, "band_gap_with_spin_orbit_eV": 0.77, "dimensions_of_bonding": 2, "is_polar": false, "nearest_neighbours_Å": {"Se–O": 1.67, "Cu–O": 1.92, "Cu–I": 2.57}, "neighbours": {"Cu1": "4 O at 1.94 Å [CuO₄ square, angles 76 to 104°]", "Cu2": "4 O (2 at 1.92, 1 at 2.08 and 1 at 2.21 Å) and 1 I at 2.57 Å", "Se": "3 O (1 at 1.67 and 2 at 1.76 Å) [SeO₃ trigonal pyramid]", "I": "1 Cu at 2.57 Å", "O1": "1 Se at 1.67 Å and 2 Cu at 2.08 and 2.21 Å", "O2": "1 Se at 1.76 Å and 2 Cu at 1.92 and 1.94 Å"}, "shortest_distances_of_other_pairs_Å": {"Cu–Cu": 3.31}, "lowest_mixture_of_other_formulas": [{"formula": "CuSeO3", "space_group": "Pbca", "share_of_atoms": 0.769, "formation_energy_eV_per_atom": -0.875, "structure_is_from": "the Materials Project"}, {"formula": "Cu4I5", "space_group": "I-4", "share_of_atoms": 0.173, "formation_energy_eV_per_atom": -0.343, "structure_is_from": "OQMD"}, {"formula": "I2", "share_of_atoms": 0.058}], "energy_above_that_mixture_meV_per_atom": 38}, "notes_on_the_results": {"notes": ["DFT reaches this structure both by itself and after a learned potential has taken the relaxation's first steps. No distortion of lower symmetry was looked for, except any that an order of spins or orbitals brings, so the crystal may be unstable against one.", "Through its 4 O, Cu1 shares edges with 2 Se, and corners with 4 Cu (Cu–O–Cu 131°). Through its 1 I and 4 O, Cu2 shares an edge with 1 Cu, and corners with 2 Cu (Cu–O–Cu 131°) and 4 Se. Through its 3 O, Se shares an edge with 1 Cu, and corners with 4 Cu.", "The strongest bonds, judged by their lengths, form layers, and the shortest contact between those is Se–I at 4.00 Å.", "The formation energy is relative to Cu's fitted energy, trigonal Se, solid I₂ and O₂'s fitted energy.", "Occupations of the d shells' natural orbitals, out of 1 for each spin, with U = 3 eV on Cu: Cu1, majority 1.00 × 2, 0.99, 0.98 × 2 and minority 1.00 × 3, 0.98, 0.39; Cu2, majority 1.00 × 2, 0.99 × 2, 0.98 and minority 1.00 × 2, 0.99 × 2, 0.40.", "The electrons with a U may settle in several states, and this is the lowest that a search found in this cell.", "Its band edges weren't searched for again with spin–orbit coupling, so its gap with that may be too wide."]}, "run_times": {"relaxation_and_ground_state": ["The learned potential PET-MAD, first guess at the structure, which DFT may not use (13 atoms): 14 s on 4 vCPUs (Intel Xeon).", "r²SCAN+U+rVV10 single point, 7 runs: from 18 s (13 atoms, 96 k-points, light settings) to 41 s (13 atoms, 48 k-points, spin-polarised) on 4 vCPUs (Intel Xeon), summing to 3.8 min.", "r²SCAN+U+rVV10 single point, 25 runs (spin-polarised): from 5 s (13 atoms, 96 k-points, light settings) to 46 s (26 atoms, 50 k-points, light settings) on 16 vCPUs, summing to 8.9 min.", "r²SCAN+U+rVV10 search for the lowest filling of the orbitals, 3 runs (spin-polarised, light settings): from 60 s (26 atoms, 9 k-points) to 2.9 min (13 atoms, 15 k-points) on 4 vCPUs (Intel Xeon), summing to 5.0 min.", "r²SCAN+U+rVV10 relaxation, 11 runs (spin-polarised): from 7 s (13 atoms, 48 k-points, 2 steps) to 80 s (26 atoms, 40 k-points, 8 steps) on 16 vCPUs, summing to 5.7 min.", "r²SCAN+U+rVV10 single point with band energies, 3 runs (26 atoms, spin-polarised): from 12 s (24 k-points, bands at 14 k-points) to 2.6 min (96 k-points, bands at 113 k-points) on 16 vCPUs, summing to 3.9 min.", "r²SCAN+U+rVV10+SOC single point with band energies (26 atoms, 24 k-points, bands at 14 k-points): 32 s on 16 vCPUs (AMD EPYC).", "Together these used 5.7 vCPU-hours."]}}